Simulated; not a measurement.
{"formula": "YCuOSe", "space_group": "P4/nmm", "property": "point defect", "of": {"defect": "Y vacancy"}, "method": {"name": "r²SCAN supercell at one k-point, searched from several starting structures in PBEsol, corrected for its size, and set against HSE06's band edges", "program": "VASP 6.6.1, with our DFT code for the band edges and the permittivity, and pydefect 0.10.1 for the correction"}, "notes": ["Charges from +1 to −3 were calculated, in a supercell of 64 atoms whose images lie 11.0 Å apart. There, at one mean-value k-point, away from Γ, VASP relaxed 24 defect structures with PBEsol, and then, with r²SCAN, the best at each charge that the defect held. A relaxation stops, often at its first step in the second functional, once it is predicted to gain under 4 meV more in the first or 8 meV in the second, and that gain is counted. One that runs out of steps may have up to 50 meV left. The size correction (after Kumagai and Oba) uses a static permittivity of 14 to 21 by axis.", "At a charge of −1 or above, the vacancy's holes can bond the anions around it in many ways. So further starting structures brought those anions together, or moved one towards the empty site. The most promising new structures, if any, were also relaxed in r²SCAN, and count where it finds them clearly lower. A still lower one isn't ruled out.", "The remaining notes are on the crystal's structure and ground state.", "r²SCAN puts Cu's and Ag's filled d levels too high, so such a compound's gap is typically 0.6 to 1.1 eV too narrow, and can close."], "caution": "Some of these results are doubtful; see the notes after them.", "structure": {"origin_choice": 2, "cell": {"a": 3.872, "c": 8.737}, "sites": [["Y", "2c", 0.25, 0.25, 0.3723], ["Cu", "2a", 0.75, 0.25, 0], ["O", "2b", 0.75, 0.25, 0.5], ["Se", "2c", 0.25, 0.25, 0.8185]], "relaxed_in": "r²SCAN", "starting_structure": "a calculated one from the Materials Cloud three-dimensional crystals database, as copied in the data set Massive Atomic Diversity"}, "values": {"host_band_gap_eV": 2.43, "stable_charges": [-2, -3], "further_charges_may_be_stable": true, "transition_levels": [{"charges": "-2/-3", "above_valence_band_eV": null, "below_conduction_band_eV": null}], "formation_energy_with_fermi_level_at_valence_band_top_eV": {"-2": null, "-3": 5.2}, "formation_energy_with_fermi_level_in_mid_gap_eV": 1.55, "growth_for_these_energies": {"favours_the_defect": "most", "chemical_potentials_from_elements_at_0_K_eV": {"Y": -5.58}, "in_equilibrium_with": ["the phases into which the crystal would decompose, in its place", "elemental Cu", "solid Cu₃Se₂ from the Materials Project", "solid Y₂O₂Se from the Materials Project", "solid Y₂O₃ from the Materials Project"]}, "opposite_growth": {"chemical_potentials_from_elements_at_0_K_eV": {"Y": -4.78}, "in_equilibrium_with": ["the phases into which the crystal would decompose, in its place", "elemental Cu", "solid Cu₃Se₂ from the Materials Project", "solid Y₂Se₃ from the Materials Project"], "adds_to_formation_energy_eV": 0.8}}, "ground_state": {"method": "r²SCAN", "program": "our DFT code", "energy_above_hull_meV_per_atom": 13, "magnetic_order": "none"}, "notes_on_the_results": {"notes": ["Aligned by the mean electrostatic potential, HSE06's valence-band top lies 0.61 eV below r²SCAN's, and its conduction-band bottom 0.06 eV above r²SCAN's, whose gap is 1.77 eV with the supercell's settings. Unless it is said below, a deep level stays put while those edges move, so its depth changes by that edge's shift.", "The level (−2/−3) isn't settled: at a charge of −2, no state was found that holds its hole, but with a calculated band mass of 1.1 free-electron masses that would be bound too tightly for a hydrogen-like model. It isn't known whether the defect can turn positive.", "At a charge of −3, its 4 nearest O (at first 2.23 Å away) move about 0.2 Å outwards.", "At a charge of +1 it or the atoms near it can rearrange, but the best such structure that was found misses being stable by 0.22 eV where it comes nearest: one Se atom nearby moves 2.4 Å towards the site, and then has 2 O at 1.84 Å.", "These energies put the crystal 13 meV per atom above its competing phases of other formulas, which is within the functional's error, so it is taken as level with them, which narrows the chemical potentials' range or fixes them.", "These further numbers aren't settled. By r²SCAN's own states, at +1, −1 and −3, (+1/−3) lies 0.06 eV above the valence-band top. With a calculated band mass of 1.1 free-electron masses, a hydrogen-like model would bind the hole at a charge of −2 by roughly 0.38 eV, though it doesn't hold for so tight an orbit.", "Whether a charge more positive than −2 is stable isn't known, since that turns on an energy that this method can't give.", "These numbers aren't settled, and are only for information. With the Fermi level at the valence-band top, the formation energy came out at 4.95 eV at a charge of +1, 4.73 eV or less at 0, 4.78 eV or less at −1 and 4.95 eV or less at −2. A bound isn't a run's energy, but that of the next charge with a weakly bound carrier added.", "O₂ is taken as no richer than at 1000 K and 1 bar, and all else is at 0 K. With the Fermi level less than 0.70 eV below the conduction-band bottom its energy is below zero, so it would form until it had pushed the Fermi level back.", "The size correction reaches 1.6 eV, so the energy at a charge of −3 is less sure. Only the nearest neighbours are listed, so longer bonds may be left out. HSE06 often makes so wide a gap too narrow, by a few tenths of an eV or, in the widest, by over 2 eV, so levels may lie further from one edge or both than is given, and one just inside the true gap may be missed. The edges' error also passes into the formation energies of charged states, and of those with a shallow or localised carrier."], "on_the_method": {"known_error": "This sort of defect wasn't checked systematically, but donors' levels deeper than 0.1 eV were 0.4 eV from measured ones on average, and anion vacancies' 0.6 eV; formation energies were 0.5 eV off for Schottky and Frenkel pairs, nearly all in halides, and a like calculation of neutral oxygen vacancies was 0.8 eV off."}}, "run_times": {"this_property": ["Our DFT code, r²SCAN single point (8 atoms, 72 k-points): 7 s on 4 vCPUs (AMD EPYC).", "Our DFT code, HSE06 single point with band energies (8 atoms, 72 k-points, bands at 1 k-point): 24 s on 16 vCPUs (AMD EPYC).", "Our DFT code, r²SCAN single point with band energies (8 atoms, 128 k-points, bands at 4 k-points): 8 s on 4 vCPUs (AMD EPYC).", "Our DFT code, r²SCAN DFPT Γ-point phonons, permittivity and Born charges with their ground state (8 atoms, 100 k-points, further k-points of its own for the field's response): 24 s on 16 vCPUs (AMD EPYC).", "pydefect, finite-size charge corrections, 24 runs: 2 to 3 s each on 4 vCPUs (AMD EPYC), summing to 52 s.", "Its runs, timed or not, include those on the perfect crystal, and any on an element, but not those behind its hull of competing phases."]}}